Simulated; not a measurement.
{"formula": "VNi2B4", "space_group": "Immm", "property": "relaxed structure and formation energy", "method": {"name": "r²SCAN", "program": "dft", "known_error": "On alloys and other crystals with few anions or none in our tests, it missed measured formation enthalpies by 0.05 eV per atom and volumes by 1.5% on average. Its competing phases and elements may have used one too. Put on one zero, their energies agreed within 0.13 meV per atom in nine of ten, but about one magnetic run in fifty ended in another state."}, "notes": ["A learned potential took the relaxation's first steps, and DFT finished it. No distortion of lower symmetry was looked for, except any that an order of spins or orbitals brings, so the crystal may be unstable against one.", "The hull is built from a list of measured and predicted phases of these elements, in the same method. Most of those were relaxed by a learned potential and then loosely by DFT, which in a few left the potential's cell as it was.", "In our tests the cohesive energies of 22 transition metals missed by 0.4 eV per atom on average, and a compound carries its elements' errors in proportion.", "The states at the Fermi level are averaged over about 0.1 eV.", "A label such as B1 counts that element's sites, in the structure's order.", "The formation energy is relative to bcc V, ferromagnetic fcc Ni and α-rhombohedral B.", "Our list of phases has no other structure of this formula, so none was compared."], "structure": {"cell": {"a": 2.964, "b": 3.007, "c": 12.364}, "sites": [["V", "2a", 0, 0, 0], ["Ni", "4j", 0.5, 0, 0.1871], ["B", "4i", 0, 0, 0.4301], ["B", "4j", 0.5, 0, 0.3564]], "relaxed_in": "r²SCAN", "before_relaxation": {"source": "a guess, made by putting other elements into another crystal's structure, and relaxing or resizing it with learned potentials", "space_group": "Immm", "cell": {"a": 2.969, "b": 3.008, "c": 12.338}, "sites": [["V", "2a", 0, 0, 0], ["Ni", "4j", 0.5, 0, 0.1874], ["B", "4i", 0, 0, 0.4301], ["B", "4j", 0.5, 0, 0.3556]]}}, "values": {"formation_energy_eV_per_atom": -0.476, "energy_above_hull_meV_per_atom": 0, "cohesive_energy_eV_per_atom": 6.01, "band_gap_eV": 0.0, "states_at_fermi_level_per_eV_per_atom": 0.5, "unenhanced_sommerfeld_coefficient_mJ_per_K2_per_mol_of_atoms": 1.18, "density_g_per_cm3": 6.38, "volume_Å3_per_atom": 7.87, "magnetic_order": "none", "dimensions_of_bonding": 3, "is_polar": false, "nearest_neighbours_Å": {"B–B": 1.73, "Ni–B": 2.09, "V–B": 2.28}, "neighbours": {"V": "12 B (8 at 2.28 and 4 at 2.33 Å), 4 Ni at 2.75 Å and 4 V (2 at 2.96 and 2 at 3.01 Å)", "Ni": "7 B (3 at 2.09 and 4 at 2.18 Å), 4 Ni at 2.62 Å and 2 V at 2.75 Å", "B1": "3 B (1 at 1.73 and 2 at 1.74 Å), 2 Ni at 2.09 Å and 4 V at 2.28 Å", "B2": "2 B at 1.74 Å (117° apart), 5 Ni (1 at 2.09 and 4 at 2.18 Å) and 2 V at 2.33 Å"}, "lowest_mixture_of_other_formulas": [{"formula": "VNiB3", "space_group": "Cmcm", "share_of_atoms": 0.714, "formation_energy_eV_per_atom": -0.568, "structure_is_by_analogy": true}, {"formula": "Ni4B3", "space_group": "Pnma", "share_of_atoms": 0.25, "formation_energy_eV_per_atom": -0.283, "structure_is_from": "the Materials Project"}, {"formula": "B", "share_of_atoms": 0.036}], "energy_above_that_mixture_meV_per_atom": 0}, "notes_on_the_results": {"notes": ["The relaxed crystal is itself among the listed phases, one built by analogy with a form of TaMn₂B₄.", "No lower state came from starting with parallel or opposed spins."]}, "run_times": {"relaxation_and_ground_state": ["The learned potential PET-OMat, first guess at the structure, which DFT may not use (7 atoms): 10 s on 4 vCPUs (AMD EPYC).", "r²SCAN single point, 7 runs: from 6 s (7 atoms, 576 k-points, light settings) to 20 s (14 atoms, 288 k-points, spin-polarised, light settings) on 4 vCPUs (AMD EPYC), summing to 79 s.", "r²SCAN single point, 3 runs (14 atoms, 288 k-points, spin-polarised, light settings): 8 to 11 s each on 16 vCPUs (AMD EPYC), summing to 28 s.", "r²SCAN relaxation (7 atoms, 675 k-points, 7 steps): 15 s on 4 vCPUs (AMD EPYC).", "r²SCAN relaxation (7 atoms, 1,600 k-points, 4 steps): 7 s on 16 vCPUs (AMD EPYC).", "r²SCAN single point with band energies (7 atoms, 800 k-points, bands at 623 k-points): 9 s on 16 vCPUs (AMD EPYC).", "Together these used 19 vCPU-minutes."]}}